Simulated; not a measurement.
{"formula": "CuHgPdO4", "space_group": "Imma", "property": "altermagnetism and spin splitting", "method": {"name": "r²SCAN+U (U = 3 eV on Cu)", "program": "dft", "known_error": "Its classing of a given order agreed with a second analysis for all 137 antiferromagnets in our tests, so it is as sure as the calculated order and structure."}, "notes": ["These values belong to the calculated collinear order, which may well not be the real one, and another order would have others.", "In the calculated order, spins are opposed in half of the Cu–Cu pairs at 2.87 Å. The real crystal's pattern can be another.", "The values leave out spin–orbit coupling.", "The remaining notes are on the crystal's structure and ground state.", "In our tests on ten oxides and oxychlorides of divalent Cu, the gap in r²SCAN with a U missed measured ones by 0.4 eV on average, and was from 1.0 too narrow to 0.4 too wide.", "r²SCAN+U can choose the wrong magnetic order, or give one to a crystal that really has none.", "Where Cu is beyond divalent, the gap and the moments can be false: r²SCAN with a U gave both to LaCuO₃, whose films are paramagnetic metals (Wang et al., arXiv:2504.07369, 2025)."], "structure": {"cell": {"a": 5.742, "b": 6.159, "c": 9.743}, "sites": [["Cu", "4c", 0.25, 0.25, 0.25], ["Hg", "4e", 0, 0.25, 0.6619], ["Pd", "4a", 0, 0, 0], ["O", "8h", 0, 0.0412, 0.2049], ["O", "8i", 0.225, 0.25, 0.9997]], "relaxed_in": "r²SCAN+U (U = 3 eV on Cu)", "starting_structure": "a calculated one from the Alexandria database"}, "values": {"is_altermagnet": false, "largest_spin_moment_within_a_sphere_μB": 0.67, "best_other_order_less_best_altermagnet_meV_per_magnetic_atom": -9.6}, "ground_state": {"method": "r²SCAN+U", "program": "dft", "energy_above_hull_meV_per_atom": 5, "magnetic_order": "antiferromagnetic"}, "notes_on_the_results": {"notes": ["It isn't an altermagnet, since a translation takes one spin's atoms to the other's, which makes the two spins' bands the same at every k-point. Of the orders that were searched, the best altermagnet lies 9.6 meV per Cu higher. That compares the best order of each sort on the structure and k-points of the search's rougher runs, and so leaves out what each gains by relaxing."]}}